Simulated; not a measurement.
{"property": "segregation of a dopant, solute or vacancy to a planar fault", "host": "Au", "host_structure": "fcc", "fault": "coherent twin boundary on (1 1 1)", "guest": "As on a site of Au", "series": ["Guests on sites of Au at the coherent twin boundary on (1 1 1) in fcc Au"], "definition": "A segregation energy is that of the cell with the guest at a site, less that with it at the reference, 7.2 Å from the fault's middle. A negative one means that the fault binds the guest.", "method": "r²SCAN in VASP 6.6.1, with plane waves and PAW, in a fixed periodic cell of 168 sites, in which the faults lie 17 Å apart and the guest 10.1 Å from its images. The learned potential PET-MAD, which knows no charge, relaxed 12 starts, with the guest or its neighbours pushed off each site. r²SCAN relaxed every atom, from each ideal site, with no shake to break a start's symmetry. It took the PAW files Au and As, and our own optimiser moved the atoms. Any Bader charges are critic2's, on VASP's grid, and any moments are within the PAW spheres. The plane waves had a cutoff of 350 eV, with Gaussian smearing of 0.2 eV, and energies are taken to zero width. It was relaxed on 4×4×1 k-points, and its energy is on 6×6×2. Each final structure was run with and without spin, on the coarser mesh, and the lower state kept. PBEsol and RPBE repeated the main sites as single points on r²SCAN's structures, at 350 and 350 eV. The structures were scaled by 0.989 for PBEsol and 1.017 for RPBE, which brings the pure host to that functional's own volume. There is no spin–orbit coupling, and no vibration or temperature. Neighbours are listed out to 3.56 Å, or to 1.22 times the nearest one's distance if that is more. The clean fault's and the perfect crystal's values are from smaller cells, with their own meshes and cutoffs.", "known_errors": "No segregation energy has been checked directly. The changes that they imply in an intrinsic fault's energy missed their check against four measured alloys of Cu and Ag, with 5 to 10% of solute: all fell, as measured, but the median error was 75% (8 mJ/m²), and the three of Cu fell too far. Wider or longer cells, or denser k-meshes, moved the energies of ten substitutional solutes in nonmagnetic elemental metals by 0.005 eV (5%) on average, and at most by 0.02. Larger cells weren't tried in compounds. A search with three times the starts and no symmetry changed one of 13 cases drawn at random, none of them an interstitial, by over 0.01 eV. That was Ni in TiN, by 0.06, which can leave its site in several directions. A metal's expansion is an estimate, corrected by the finer mesh's stress and a guessed stiffness, and can differ by 0.05 Å from its relaxed structure's. Any checks and tests that are quoted were made in another program, our DFT code, on like cells. On six nonmagnetic solutes in metals, the two programs' segregation energies differed on average by 0.005 eV (6%) in r²SCAN, and 0.006 (9%) in PBEsol and RPBE.", "segregation_energy_on_the_site_nearest_the_fault's_middle_eV": {"r2SCAN": -0.033, "PBEsol": -0.05, "RPBE": -0.025}, "agreement": "The methods agree on the sign. They span 0.025, or 69% of their mean size.", "sites": [{"height_ang": 0.0, "segregation_energy_eV": {"r2SCAN": -0.033, "PBEsol": -0.05, "RPBE": -0.025}, "r2SCAN": {"without_the_guest": {"stacking": "hexagonal", "neighbours_ang": "6 Au at 2.918, 6 Au at 2.928"}, "neighbours_ang": "12 Au at 2.929", "move_off_the_site_ang": 0.0, "bader_charge_e": 0.2, "segregation_on_the_coarser_mesh_eV": -0.037}}, {"height_ang": -2.39, "segregation_energy_eV": {"r2SCAN": -0.029, "PBEsol": -0.046, "RPBE": -0.021}, "r2SCAN": {"without_the_guest": {"stacking": "cubic", "neighbours_ang": "9 Au at 2.918, 3 Au at 2.928"}, "neighbours_ang": "9 Au at 2.922, 3 Au at 2.933", "move_off_the_site_ang": 0.0, "bader_charge_e": 0.2, "segregation_on_the_coarser_mesh_eV": -0.023}}, {"height_ang": -4.78, "segregation_energy_eV": {"r2SCAN": -0.003}, "r2SCAN": {"without_the_guest": {"stacking": "cubic", "neighbours_ang": "12 Au at 2.918"}, "neighbours_ang": "12 Au at 2.923", "move_off_the_site_ang": 0.0, "bader_charge_e": 0.2, "segregation_on_the_coarser_mesh_eV": -0.005}}, {"height_ang": -7.16, "role": "the reference", "stands_at_eV": 0.0, "r2SCAN": {"without_the_guest": {"stacking": "cubic", "neighbours_ang": "12 Au at 2.918"}, "neighbours_ang": "12 Au at 2.923", "move_off_the_site_ang": 0.0, "bader_charge_e": 0.2}}], "change_in_the_fault's_energy_for_each_percent_of_those_sites_mJ_per_m2": {"about": "It's an estimate for dilute guests spread at random, with no segregation. One part sums the energies on the 3 atomic planes of Au nearest the fault, and is uncertain by about 0.3, from the reference alone. The other is from the clean fault's energies in our DFT code under biaxial strains of ±2%, as each per cent changes the lattice by +0.035%, taken as alike along all axes.", "r2SCAN": -1.7, "its_parts": {"from_the_sites": -2.0, "from_the_lattice": 0.3}}, "relaxation_volume_at_the_reference_from_the_cell's_pressure_r2SCAN_ang3": 1.9, "clean_fault_r2SCAN": {"energy_mJ_per_m2": 14.7, "expansion_along_the_normal_ang": 0.02, "volume_for_each_site_ang3": 17.6}, "perfect_crystal_r2SCAN": {"space_group": "Fm-3m (225)", "unstrained_cell_to_which_the_indices_refer": {"a_ang": 4.127, "b_ang": 4.127, "c_ang": 4.127, "alpha": 90.0, "beta": 90.0, "gamma": 90.0}, "bulk_modulus_at_fixed_shape_and_sites_GPa": 155}, "structures_r2SCAN": {"about": "The atoms are those nearest the guest, in Å from it, with z along the fault's normal.", "cell_ang": [[8.754, -5.054, 0.0], [0.0, 10.108, 0.0], [0.0, 0.0, 33.417]], "at_a_height_of_0.0_ang": ["As 0.000 0.000 0.000", "Au 1.468 2.535 0.000", "Au 2.929 0.004 0.000", "Au -1.461 -2.538 0.000", "Au 1.461 -2.538 0.000", "Au -2.929 0.004 0.000", "Au -1.468 2.535 0.000", "Au 1.460 0.843 -2.396", "Au 1.460 0.843 2.396", "Au 0.000 -1.686 -2.396", "Au 0.000 -1.686 2.396", "Au -1.460 0.843 -2.396", "Au -1.460 0.843 2.396", "Au -2.914 -1.682 -2.395", "Au -2.914 -1.682 2.395", "Au 2.914 -1.682 -2.395", "Au 2.914 -1.682 2.395", "Au 0.000 3.365 -2.395", "Au 0.000 3.365 2.395", "Au -4.374 -2.525 0.000", "Au 0.000 5.050 0.000", "Au 4.374 -2.525 0.000", "Au 1.457 -4.217 -2.401", "Au 1.457 -4.217 2.401", "Au -2.924 3.371 -2.401", "Au -2.924 3.371 2.401", "Au -1.459 -0.842 -4.784", "Au -1.459 -0.842 4.784", "Au 1.459 -0.842 -4.784", "Au 1.459 -0.842 4.784"], "at_the_reference": ["As 0.000 0.000 0.000", "Au 1.460 2.529 0.000", "Au 2.921 0.000 0.000", "Au -1.460 -2.529 0.000", "Au 1.460 -2.529 0.000", "Au -2.921 0.000 0.000", "Au -1.460 2.529 0.000", "Au 1.460 0.843 -2.390", "Au -1.461 -0.843 2.389", "Au 1.461 -0.843 2.389", "Au 0.000 -1.686 -2.390", "Au 0.000 1.686 2.389", "Au -1.460 0.843 -2.390", "Au 2.918 1.685 2.388", "Au -2.918 -1.685 -2.388", "Au 0.000 -3.370 2.388", "Au 2.918 -1.685 -2.388", "Au -2.918 1.685 2.388", "Au 0.000 3.370 -2.388", "Au 4.377 2.527 0.000", "Au 0.000 -5.054 0.000", "Au -4.377 2.527 0.000", "Au 2.920 -3.370 2.387", "Au 1.459 -4.213 -2.388", "Au -1.459 4.214 2.387", "Au -2.920 3.370 -2.388", "Au 1.459 0.842 4.774", "Au 0.000 -1.685 4.774", "Au -1.459 0.842 4.774", "Au -1.459 -0.842 -4.775"]}, "run_times": ["r²SCAN relaxation of the perfect crystal, in VASP (1 atoms): 424 s on 16 vCPUs (AMD EPYC).", "r²SCAN relaxation of a fault, with single points of it and of the perfect crystal, in VASP (14 atoms): 2,223 s on 32 vCPUs (AMD EPYC).", "a search of a guest's sites and forms on the learned potential PET-MAD (168 atoms): 50 s on 16 vCPUs (AMD EPYC).", "r²SCAN runs of the wide cell without a guest, in VASP, 2 runs (168 atoms): 5,143 to 20,557 s each on 32 vCPUs (AMD EPYC).", "r²SCAN relaxation and single point of a guest at one site, in VASP, 4 runs (168 atoms): 9,920 to 11,290 s each on 32 vCPUs (AMD EPYC).", "PBEsol search for the perfect crystal's volume, in VASP (1 atoms): 59 s on 16 vCPUs (Intel Xeon).", "PBEsol single points on r²SCAN's structures, in VASP, 3 runs (168 atoms): 6,581 to 10,895 s each on 32 vCPUs (AMD EPYC).", "RPBE search for the perfect crystal's volume, in VASP (1 atoms): 77 s on 16 vCPUs (Intel Xeon).", "RPBE single points on r²SCAN's structures, in VASP, 3 runs (168 atoms): 6,932 to 9,312 s each on 32 vCPUs (AMD EPYC)."]}